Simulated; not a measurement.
{"formula": "CuMg2F6", "space_group": "P4_2/mnm", "property": "infrared spectrum", "method": {"name": "r²SCAN, from the harmonic vibrations at Γ and the Born charges, with those charges from Berry phases, and with the electronic permittivity in HSE06", "program": "dft", "known_error": "In our tests of r²SCAN on 200 measured infrared and Raman lines of 41 crystals, half of the frequencies were within 1.6% and nine in ten within 7%, soft ones worst, but no intensity was compared with a measurement; none of those tests was on a magnet."}, "notes": ["In our tests HSE06's electronic permittivity was 5% below the measured one in MnO, and 7 to 25% below PBEsol+U's in four oxides.", "By symmetry, the optical modes are 4A1g + 2B1g + 4B2g + 6Eg, seen in Raman spectra alone; 4A2u + 8Eu, seen in infrared spectra alone; and A1u + 2A2g + 5B1u + B2u, seen in neither.", "Only a few kinds of bond are examined in naming a mode's motion, so it may also stretch others.", "The magnetic order has less symmetry than the atoms, and the modes are averaged over its domains, so any splitting that it causes is left out.", "The lines are at their harmonic, transverse frequencies. Stability away from Γ wasn't calculated. Intensities are areas, averaged over directions and for a mole of the formula as it's written. A relative one has the largest as 100, and is null where symmetry forbids the line. Brackets give the direction of the field that is absorbed. Only the main shares of the kinetic energy are given.", "The remaining notes are on the crystal's structure and ground state.", "r²SCAN can choose the wrong magnetic order, or give one to a crystal that really has none."], "caution": "Some of these results are doubtful; see the notes after them.", "values": {"infrared_active_lines": 12, "strongest_line_cm-1": 491, "its_intensity_km_per_mol": 751, "total_intensity_km_per_mol": 2345, "highest_polar_longitudinal_frequency_cm-1": 620, "lines": [{"frequency_cm-1": 78, "symmetry": "Eg", "relative_intensity": null, "raman_active": true, "kinetic_energy": "F 78%, Mg 22%"}, {"frequency_cm-1": 78, "symmetry": "B1g", "relative_intensity": null, "raman_active": true, "kinetic_energy": "F 100%"}, {"frequency_cm-1": 116, "symmetry": "Eu (⊥ c)", "relative_intensity": 0, "raman_active": false, "kinetic_energy": "Cu 69%, F 23%"}, {"frequency_cm-1": 142, "symmetry": "A1u", "relative_intensity": null, "raman_active": false, "kinetic_energy": "F 100%"}, {"frequency_cm-1": 170, "symmetry": "A2g", "relative_intensity": null, "raman_active": false, "kinetic_energy": "F 100%"}, {"frequency_cm-1": 172, "symmetry": "B1u", "relative_intensity": null, "raman_active": false, "kinetic_energy": "Cu 70%, F 22%"}, {"frequency_cm-1": 184, "symmetry": "Eg", "relative_intensity": null, "raman_active": true, "kinetic_energy": "F 58%, Mg 42%"}, {"frequency_cm-1": 200, "symmetry": "Eu (⊥ c)", "relative_intensity": 0, "raman_active": false, "kinetic_energy": "F 71%, Cu 19%"}, {"frequency_cm-1": 207, "symmetry": "Eu (⊥ c)", "relative_intensity": 35, "raman_active": false, "kinetic_energy": "F 64%, Cu 34%"}, {"frequency_cm-1": 212, "symmetry": "Eg", "relative_intensity": null, "raman_active": true, "kinetic_energy": "F 96%"}, {"frequency_cm-1": 242, "symmetry": "B1u", "relative_intensity": null, "raman_active": false, "kinetic_energy": "F 56%, Mg 40%"}, {"frequency_cm-1": 242, "symmetry": "B1g", "relative_intensity": null, "raman_active": true, "kinetic_energy": "F 100%"}, {"frequency_cm-1": 253, "symmetry": "Eu (⊥ c)", "relative_intensity": 27, "raman_active": false, "kinetic_energy": "F 56%, Mg 34%"}, {"frequency_cm-1": 253, "symmetry": "B2g", "relative_intensity": null, "raman_active": true, "kinetic_energy": "F 62%, Mg 38%"}, {"frequency_cm-1": 259, "symmetry": "B2u", "relative_intensity": null, "raman_active": false, "kinetic_energy": "F 100%"}, {"frequency_cm-1": 283, "symmetry": "A2u (∥ c)", "relative_intensity": 7, "raman_active": false, "kinetic_energy": "Cu 70%, F 18%", "motion": "stretches Cu–F"}, {"frequency_cm-1": 287, "symmetry": "A2g", "relative_intensity": null, "raman_active": false, "kinetic_energy": "F 100%"}, {"frequency_cm-1": 300, "symmetry": "Eg", "relative_intensity": null, "raman_active": true, "kinetic_energy": "F 93%"}, {"frequency_cm-1": 328, "symmetry": "Eu (⊥ c)", "relative_intensity": 2, "raman_active": false, "kinetic_energy": "F 86%", "motion": "stretches Cu–F"}, {"frequency_cm-1": 346, "symmetry": "Eg", "relative_intensity": null, "raman_active": true, "kinetic_energy": "Mg 77%, F 23%", "motion": "stretches Mg–F"}, {"frequency_cm-1": 350, "symmetry": "A1g", "relative_intensity": null, "raman_active": true, "kinetic_energy": "F 55%, Mg 45%"}, {"frequency_cm-1": 355, "symmetry": "A2u (∥ c)", "relative_intensity": 0, "raman_active": false, "kinetic_energy": "F 99%"}, {"frequency_cm-1": 373, "symmetry": "A2u (∥ c)", "relative_intensity": 96, "raman_active": false, "kinetic_energy": "Mg 61%, F 39%", "motion": "stretches Mg–F"}, {"frequency_cm-1": 380, "symmetry": "Eu (⊥ c)", "relative_intensity": 0, "raman_active": false, "kinetic_energy": "Mg 59%, F 26%", "motion": "stretches Mg–F"}, {"frequency_cm-1": 390, "symmetry": "B1u", "relative_intensity": null, "raman_active": false, "kinetic_energy": "F 71%, Mg 25%", "motion": "stretches Mg–F and Cu–F"}, {"frequency_cm-1": 394, "symmetry": "A1g", "relative_intensity": null, "raman_active": true, "kinetic_energy": "F 79%, Mg 21%", "motion": "stretches Mg–F and Cu–F"}, {"frequency_cm-1": 408, "symmetry": "Eu (⊥ c)", "relative_intensity": 43, "raman_active": false, "kinetic_energy": "F 71%, Cu 15%", "motion": "stretches Cu–F and Mg–F"}, {"frequency_cm-1": 414, "symmetry": "B1u", "relative_intensity": null, "raman_active": false, "kinetic_energy": "F 89%", "motion": "stretches Mg–F"}, {"frequency_cm-1": 426, "symmetry": "A1g", "relative_intensity": null, "raman_active": true, "kinetic_energy": "F 70%, Mg 30%", "motion": "stretches Mg–F"}, {"frequency_cm-1": 427, "symmetry": "B2g", "relative_intensity": null, "raman_active": true, "kinetic_energy": "F 98%", "motion": "stretches Cu–F"}, {"frequency_cm-1": 480, "symmetry": "Eg", "relative_intensity": null, "raman_active": true, "kinetic_energy": "F 53%, Mg 47%", "motion": "stretches Mg–F"}, {"frequency_cm-1": 491, "symmetry": "Eu (⊥ c)", "relative_intensity": 100, "raman_active": false, "kinetic_energy": "F 52%, Mg 48%", "motion": "stretches Mg–F"}, {"frequency_cm-1": 495, "symmetry": "B1u", "relative_intensity": null, "raman_active": false, "kinetic_energy": "F 62%, Mg 25%", "motion": "stretches Mg–F"}, {"frequency_cm-1": 499, "symmetry": "A1g", "relative_intensity": null, "raman_active": true, "kinetic_energy": "F 96%", "motion": "stretches Mg–F and Cu–F"}, {"frequency_cm-1": 511, "symmetry": "A2u (∥ c)", "relative_intensity": 2, "raman_active": false, "kinetic_energy": "F 94%", "motion": "stretches Mg–F"}, {"frequency_cm-1": 523, "symmetry": "B2g", "relative_intensity": null, "raman_active": true, "kinetic_energy": "F 96%", "motion": "stretches Mg–F and Cu–F"}, {"frequency_cm-1": 560, "symmetry": "B2g", "relative_intensity": null, "raman_active": true, "kinetic_energy": "Mg 56%, F 44%", "motion": "stretches Mg–F"}]}, "structure": {"cell": {"a": 4.581, "c": 9.387}, "sites": [["Cu", "2a", 0, 0, 0], ["Mg", "4e", 0, 0, 0.3317], ["F", "4f", 0.2982, 0.2982, 0], ["F", "8j", 0.2996, 0.2996, 0.3282]], "relaxed_in": "r²SCAN", "starting_structure": "a calculated one from the Alexandria database"}, "ground_state": {"method": "r²SCAN", "program": "dft", "energy_above_hull_meV_per_atom": 25, "magnetic_order": "antiferromagnetic"}, "notes_on_the_results": {"notes": ["The second strongest line, at 373 cm⁻¹, is 96% as strong as the strongest, so a small error could make them change places.", "The Born charges, as means over directions and each element's atoms, are 2.12 for Cu, 2.08 for Mg and −1.05 for F. A line's dipole needn't follow from the mean Born charges, since their principal values run from −1.57 to −0.68 for F.", "The remaining notes are on the crystal's structure and ground state.", "Learned potentials relaxed some other structures of this formula and put them higher, and DFT didn't calculate them, so one may still be lower.", "Without a U, the gap in r²SCAN of a compound with moments on an open d shell can be several times too narrow."]}, "run_times": {"this_property": ["r²SCAN finite-difference Γ-point phonons with their ground state (36 atoms, 72 k-points, spin-polarised): 15 min on 16 vCPUs (AMD EPYC).", "r²SCAN single point with Berry-phase polarisation, 31 runs (36 atoms, 128 k-points, spin-polarised): 37 s to 2.4 min each on 16 vCPUs, summing to 42 min.", "HSE06 single point (36 atoms, 24 k-points, spin-polarised): 79 s on 16 vCPUs (AMD EPYC).", "HSE06 DFPT permittivity and Born charges with their ground state (36 atoms, 24 k-points, further k-points of its own for the field's response, spin-polarised): 6.5 min on 32 vCPUs (AMD EPYC).", "Together these used 19 vCPU-hours."]}}